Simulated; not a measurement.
{"formula": "KN3", "space_group": "I4/mcm", "property": "band gap under pressure", "method": {"name": "r²SCAN, from cells of slightly less and more volume with the shape and atoms relaxed, at 0 K", "program": "dft", "known_error": "In our tests of r²SCAN on nine mostly stiff crystals without moments, the gap's dE/d ln V was on average 1.0 eV from the measured one and its dE/dP 7 meV per GPa, though a soft crystal's error per GPa can be many times that."}, "notes": ["The remaining notes are on the crystal's structure and ground state.", "r²SCAN makes azides too stable beside N₂. So an azide can seem stable though the real one would release energy by giving off N₂.", "The gap in r²SCAN is typically 20 to 30% too narrow, by our tests."], "caution": "Some of these results are doubtful; see the notes after them.", "structure": {"cell": {"a": 6.101, "c": 7.018}, "sites": [["K", "4a", 0, 0, 0.25], ["N", "4d", 0, 0.5, 0], ["N", "8h", 0.1363, 0.6363, 0]], "relaxed_in": "r²SCAN", "starting_structure": "a measured one from the Crystallography Open Database"}, "values": {"gap_slope_with_pressure_meV_per_GPa": 41.1, "gap_slope_with_log_volume_eV": -0.98, "least_direct_gap_slope_with_log_volume_eV": -0.98, "hydrostatic_bulk_modulus_GPa": 23.8}, "measured": ["The measured bulk modulus is 18.6 GPa, at room temperature, by x-ray diffraction under pressure, on a powder (Ji et al., Journal of Physics and Chemistry of Solids, 2011).", "A bulk modulus that is fitted to volumes under pressure depends on how fast the fit lets it rise with pressure, and can be off by several per cent. At room temperature it also tends to lie below its value at 0 K.", "Measured: bulk modulus 18.6 GPa."], "ground_state": {"method": "r²SCAN", "program": "dft", "energy_above_hull_meV_per_atom": 0, "band_gap_eV": 4.67, "magnetic_order": "none"}, "notes_on_the_results": {"notes": ["With 2% less and more volume (steps of 0.02 in ln V), and the shape and atoms relaxed, the pressure changes by +0.50 and −0.45 GPa, which is a bulk modulus of 23.8 GPa. Each 1% of volume changes a by 0.25% and c by 0.50%.", "The r²SCAN gap changes by +19 meV when squeezed and by −20 meV when stretched, so dE/d ln V is −0.98 eV and dE/dP is 41.1 meV per GPa.", "The gap stays direct, so the least direct gap has nearly the same slope.", "A slope of under 1 eV in the volume is within the method's error, so even its sign is unsure."]}, "run_times": {"this_property": ["r²SCAN relaxation in a fixed cell, 5 runs (8 atoms, 7×7×7 k-mesh): from 6 s (1 step) to 14 s (4 steps) on 4 vCPUs (AMD EPYC), summing to 46 s.", "r²SCAN single point with band energies, 3 runs (8 atoms, 4×4×4 k-mesh): from 6 s to 7 s (both of those: bands at 22 k-points) on 4 vCPUs (AMD EPYC), summing to 20 s.", "Together these used 4.4 vCPU-minutes."]}}